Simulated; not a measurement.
{"material": "amorphous Sb₂₁Ge₁₀Te₅₉Se₁₀", "family": "infrared chalcogenide glasses", "design": {"base": "Te", "second": "Se", "second_percent": 10, "third": "Ge", "third_percent": 10, "fourth": "Sb", "fourth_percent": 21}, "nominal_atomic_percent": {"Ge": 10.0, "Sb": 21.0, "Se": 10.0, "Te": 59.0}, "method": "One cell of this glass, which learned potentials quenched from the melt and DFT then relaxed. One cell's values scatter about the glass's. The melts were cooled under a load, which was chosen to bring six trial glasses near their measured densities. So fast a quench leaves more disorder than a real glass has, and the composition may really crystallise or unmix. VASP then calculated the cells in r²SCAN+rVV10 at one k-point, without spin. A cell counts as relaxed if no force is over 0.15 eV/Å. A learned potential proposes how the ions follow a strain or a field, and directions in which it slides are pinned. That can leave one cell's modulus a fifth too high. The moduli are Voigt's averages, an upper bound. Neighbours are counted within 0.4 Å of the sum of their covalent radii but not across four-membered rings, and their means are over the atoms. The mean bond length averages each kind of bond's median. The formation energy is from the elements' crystals and molecules, whose runs had their own cutoff and k-meshes, with no correction. The electrons' responses are plain r²SCAN's. The spectrum is of independent electrons on a finer mesh, with the empty bands raised by HSE06's shift. Tauc's line is fitted where α is 100,000 to 400,000 per cm. The index is at 1550 nm, from that spectrum alone. The index leaves out the defects' absorption, below the Tauc gap or under 0.25 eV in r²SCAN. A nearly gapless cell's index can be a fifth from the others'.", "check_against_measurements": {"summary": "Against measurements on chalcogenide films and glasses, this method's mean error, and its root-mean-square error in a change, were: density 3% low and 4% (32 cases, and 1 with no value); Young's modulus 14% low and 20% (32 cases); index 7% high and 11% (18 cases); dielectric constant κ 4% high and 24% (8 cases, and 2 with no value); Tauc gap 22% low and 29% (27 cases). Over amorphous materials of all sorts, they were 1% high and 2% for 50 bond lengths, and 1% high and 13% for 53 coordination numbers. Between like materials the Tauc gap did no better than predicting no change. There were too few cases to judge dielectric constant κ. No formation energy or thermal conductivity was compared.", "properties": {"density": {"bar": "met", "least_change_taken_as_resolved": "10%"}, "Young's modulus": {"bar": "missed, with an error in a change of 20%, against a bar of 13% and 44% for predicting no change", "least_change_taken_as_resolved": "22%"}, "refractive index": {"bar": "missed, with an error in a change of 11%, against a bar of 3.5% and 22% for predicting no change", "least_change_taken_as_resolved": "13%"}, "mean bond length": {"bar": "missed, with an error in a change of 2.7% among films, against a bar of 2% and 22% for predicting no change", "least_change_taken_as_resolved": "4%"}, "mean coordination number": {"bar": "missed, with an error in a change of 13% (15% among films), against a bar of 10% and 69% for predicting no change", "least_change_taken_as_resolved": "17%"}}, "failed": {"Tauc gap, between like materials": "an error in a change of 29%, against a bar of 9% and 24% for predicting no change"}}, "atoms_in_the_cell": {"Ge": 10, "Sb": 22, "Se": 10, "Te": 60}, "density_g_per_cm3": 5.56, "youngs_modulus_gpa": 19.646, "mean_coordination": 2.569, "mean_bond_length_angstrom": 2.781, "formation_energy_ev_per_atom": 0.001, "refractive_index": 4.287, "tauc_gap_ev": 0.747, "bulk_modulus_gpa": 17.556, "shear_modulus_gpa": 7.479, "hse06_gap_between_levels_at_gamma_ev": 0.325, "failures": ["It gave no response to a field. Its gap in r²SCAN is under 0.25 eV, which is too narrow for a finite field."], "structure_from_the_learned_potential": {"cubic_cell_side_angstrom": 15.024, "positions_angstrom": {"Ge": [[9.913, 3.096, 7.731], [10.642, 9.529, 8.374], [0.44, 7.033, 14.564], [12.669, 2.615, 14.808], [0.985, 3.313, 7.331], [12.354, 4.218, 5.825], [10.397, 6.715, 10.964], [6.383, 12.709, 4.95], [4.243, 6.725, 8.918], [4.022, 4.079, 13.387]], "Sb": [[6.757, 6.454, 11.479], [4.535, 5.699, 2.491], [9.502, 4.629, 14.394], [8.828, 9.72, 3.656], [1.858, 13.108, 11.613], [9.056, 4.578, 3.552], [10.697, 10.179, 12.577], [6.486, 1.955, 9.259], [9.258, 13.345, 11.646], [0.707, 11.635, 14.929], [3.159, 8.752, 12.983], [1.74, 1.116, 9.845], [6.388, 2.99, 0.995], [4.98, 10.236, 1.739], [10.373, 13.046, 5.927], [6.308, 0.765, 12.589], [11.839, 7.929, 4.278], [0.235, 14.049, 2.706], [3.446, 8.042, 5.724], [13.925, 10.395, 6.497], [3.203, 0.051, 0.188], [11.984, 13.586, 14.567]], "Se": [[7.603, 3.105, 7.193], [14.565, 4.949, 6.434], [6.53, 3.65, 13.318], [10.764, 5.276, 7.272], [9.387, 7.605, 5.125], [12.001, 4.934, 14.944], [9.433, 7.297, 13.055], [0.476, 12.738, 5.131], [11.188, 1.046, 13.777], [1.308, 3.679, 9.657]], "Te": [[4.265, 12.594, 10.269], [3.286, 13.75, 2.723], [8.131, 11.336, 6.415], [11.933, 4.636, 11.041], [12.218, 5.168, 3.401], [12.062, 11.857, 8.244], [12.211, 14.238, 2.731], [9.766, 14.626, 8.753], [4.054, 12.374, 6.028], [5.153, 7.029, 14.179], [3.25, 1.039, 4.39], [0.913, 10.092, 8.526], [0.47, 10.719, 12.239], [1.278, 12.852, 8.744], [1.358, 10.912, 3.502], [10.374, 8.501, 1.391], [12.714, 7.898, 7.095], [14.993, 3.084, 13.655], [2.039, 8.644, 0.802], [12.813, 10.163, 1.004], [3.498, 3.208, 0.971], [12.153, 8.652, 10.507], [0.359, 4.802, 0.88], [0.267, 8.578, 4.433], [0.257, 0.785, 7.194], [11.433, 11.148, 4.018], [10.352, 2.432, 10.26], [8.529, 6.794, 9.167], [5.114, 8.658, 10.478], [6.952, 12.195, 2.397], [9.28, 12.522, 14.511], [4.794, 4.652, 10.326], [3.362, 3.61, 6.183], [8.239, 6.249, 1.412], [5.868, 8.317, 3.618], [12.139, 12.638, 11.766], [14.23, 0.776, 11.386], [6.13, 3.89, 3.999], [9.37, 2.528, 1.55], [6.588, 9.402, 14.579], [11.402, 1.781, 5.969], [1.47, 6.628, 12.195], [13.024, 1.336, 8.888], [7.059, 14.218, 8.754], [3.528, 1.504, 12.356], [5.736, 6.677, 6.809], [1.85, 6.952, 7.997], [6.83, 0.208, 5.058], [4.195, 1.207, 7.848], [6.047, 12.889, 12.454], [4.866, 10.108, 7.305], [9.119, 14.629, 3.631], [2.293, 5.541, 4.186], [8.701, 10.754, 10.641], [6.283, 0.174, 0.352], [3.475, 12.326, 14.292], [13.263, 8.349, 13.992], [0.643, 1.77, 3.365], [0.168, 14.477, 14.572], [12.721, 1.948, 2.394]]}}, "structure_relaxed_by_dft": {"cubic_cell_side_angstrom": 15.24, "positions_angstrom": {"Ge": [[10.15, 3.225, 7.908], [10.869, 9.377, 8.371], [0.426, 7.061, 14.853], [12.89, 2.674, 14.96], [1.056, 3.458, 7.33], [12.599, 4.346, 5.954], [10.504, 6.836, 11.223], [6.431, 13.096, 4.964], [4.347, 6.836, 9.132], [3.957, 3.934, 13.696]], "Sb": [[6.904, 6.519, 11.714], [4.831, 5.684, 2.52], [9.634, 4.56, 14.631], [9.144, 9.983, 3.645], [1.845, 13.075, 11.829], [9.102, 4.365, 3.479], [10.76, 10.283, 12.715], [6.686, 2.085, 9.313], [9.429, 13.543, 11.724], [0.758, 11.678, 15.224], [3.251, 8.775, 13.293], [1.802, 1.166, 9.796], [6.263, 2.628, 1.032], [5.02, 10.247, 1.938], [10.469, 13.461, 5.81], [6.251, 0.736, 12.594], [12.152, 8.093, 4.46], [0.212, 14.287, 2.855], [3.552, 8.056, 5.827], [14.124, 10.657, 6.673], [3.139, 15.15, 0.074], [12.049, 13.842, 14.641]], "Se": [[7.888, 3.163, 7.226], [14.928, 4.93, 6.078], [6.505, 3.574, 13.803], [11.084, 5.395, 7.478], [9.719, 8.067, 5.362], [12.129, 4.942, 0.0], [9.492, 7.655, 13.228], [0.532, 13.002, 5.265], [11.424, 1.13, 13.837], [1.393, 3.782, 9.652]], "Te": [[4.161, 12.484, 10.26], [3.172, 13.968, 2.711], [8.267, 11.764, 6.372], [12.023, 4.721, 11.371], [12.308, 5.39, 3.588], [12.01, 11.866, 8.281], [12.138, 14.702, 2.594], [9.876, 14.84, 8.937], [4.184, 12.625, 6.169], [5.34, 7.18, 14.509], [3.393, 1.04, 4.446], [0.944, 10.783, 8.654], [0.419, 10.726, 12.574], [0.079, 13.275, 9.565], [1.431, 11.151, 3.642], [10.719, 8.559, 1.545], [13.107, 8.028, 7.263], [15.2, 3.195, 13.801], [2.059, 8.686, 0.846], [13.011, 10.222, 0.966], [3.37, 2.899, 0.999], [12.287, 8.71, 10.671], [0.326, 4.799, 0.899], [0.589, 8.814, 4.795], [0.262, 0.938, 7.261], [11.536, 11.533, 3.915], [10.531, 2.53, 10.449], [8.659, 6.631, 9.399], [5.281, 8.712, 10.759], [6.846, 12.343, 2.448], [9.467, 12.603, 14.67], [4.865, 4.749, 10.6], [3.45, 3.656, 6.152], [8.444, 6.205, 1.418], [6.015, 8.158, 3.644], [12.215, 12.89, 11.866], [14.572, 0.918, 11.494], [6.302, 4.035, 4.273], [9.433, 2.426, 1.381], [6.708, 9.536, 14.992], [11.703, 1.907, 6.177], [1.576, 6.593, 12.54], [13.282, 1.552, 9.052], [7.151, 14.59, 8.63], [3.499, 1.434, 12.49], [5.853, 6.695, 7.037], [2.003, 7.302, 8.171], [6.614, 0.418, 4.727], [4.357, 1.364, 7.926], [5.837, 13.068, 12.353], [5.11, 10.233, 7.136], [9.24, 15.086, 3.607], [2.503, 5.628, 4.131], [8.773, 10.942, 10.818], [6.311, 15.147, 0.091], [3.539, 12.263, 14.56], [13.491, 8.4, 14.165], [0.686, 1.745, 3.505], [0.227, 14.542, 14.804], [13.1, 2.009, 2.317]]}}, "run_times": ["melt and quench on a learned NEP in LAMMPS, and an anneal on PET-MAD-S 1.6, 6 runs (98 to 102 atoms): 907 to 1,454 s each on 4 vCPUs (AMD EPYC).", "r²SCAN+rVV10 relaxation in VASP, 6 runs (98 to 102 atoms): 782 to 2,384 s each on 16 vCPUs (AMD EPYC, Intel Xeon).", "r²SCAN response to a field in VASP, 2 runs (98 to 102 atoms): 2,359 to 2,889 s each on 16 vCPUs (Intel Xeon).", "r²SCAN+rVV10 elastic constants in VASP, 6 runs (98 to 102 atoms): 784 to 1,094 s each on 16 vCPUs (AMD EPYC, Intel Xeon).", "HSE06 levels in VASP, 4 runs (98 to 102 atoms): 102 to 276 s each on 16 vCPUs (AMD EPYC).", "r²SCAN optical spectrum in VASP, 4 runs (98 to 102 atoms): 491 to 978 s each on 16 vCPUs (AMD EPYC, Intel Xeon).", "r²SCAN response to a field in VASP, with no result, 2 runs: 73 to 133 s each on 16 vCPUs (AMD EPYC, Intel Xeon).", "r²SCAN+rVV10 force constants in VASP (102 atoms): 822 s on 16 vCPUs (AMD EPYC)."]}